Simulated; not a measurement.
{"formula": "Sc2Ti2SbAs", "space_group": "I4mm", "property": "altermagnetism and spin splitting", "method": {"name": "r²SCAN", "program": "dft", "known_error": "Its classing of a given order agreed with a second analysis for all 137 antiferromagnets in our tests, so it is as sure as the calculated order and structure."}, "notes": ["In the calculated order, spins are opposed in half of the Ti–Ti pairs at 2.78 Å and in half at 3.94 Å. The real crystal's pattern can be another.", "The values leave out spin–orbit coupling.", "The remaining notes are on the crystal's structure and ground state.", "r²SCAN can give a metal moments that are too large, or that the real one lacks, and can choose the wrong order."], "caution": "The crystal's structure or ground state is in some doubt; see the notes after the results.", "values": {"is_altermagnet": false, "largest_spin_moment_within_a_sphere_μB": 0.71}, "structure": {"cell": {"a": 3.936, "c": 15.083}, "sites": [["Sc", "2a", 0, 0, 0], ["Sc", "2a", 0, 0, 0.3526], ["Ti", "4b", 0, 0.5, 0.1659], ["Sb", "2a", 0, 0, 0.8053], ["As", "2a", 0, 0, 0.5385]], "relaxed_in": "r²SCAN", "starting_structure": "a calculated one from the Open Quantum Materials Database"}, "ground_state": {"method": "r²SCAN", "program": "dft", "energy_above_hull_meV_per_atom": 33, "magnetic_order": "antiferromagnetic"}, "notes_on_the_results": {"notes": ["It isn't an altermagnet, since a translation takes one spin's atoms to the other's, which makes the two spins' bands the same at every k-point. None of the orders that were searched is one.", "The remaining notes are on the crystal's structure and ground state.", "In its magnetic order, a distortion shifts atoms by up to 0.03 Å, which is averaged out in the structure that is given."]}}